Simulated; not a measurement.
{"formula": "K2SnP2O7", "space_group": "P2_1/c", "property": "relaxed structure and formation energy", "method": {"name": "r²SCAN", "program": "dft", "known_error": "On oxides and halides in our tests, it missed measured formation enthalpies by 0.07 eV per atom and volumes by 1% on average. Its competing phases and elements may have used any of our builds. Put on one zero, their energies agreed within 0.13 meV per atom in nine of ten, but about one magnetic run in fifty ended in another state."}, "notes": ["A learned potential took the relaxation's first steps, and DFT finished it. No distortion of lower symmetry was looked for, except any that an order of spins or orbitals brings, so the crystal may be unstable against one.", "The values with spin–orbit coupling rest on a further run, with no atom moved. All the others leave it out.", "The hull is built from a list of measured and predicted phases of these elements, in the same method. Most of those were relaxed by a learned potential and then loosely by DFT, which in a few left the potential's cell as it was.", "A label such as K1 counts that element's sites, in the structure's order.", "The formation energy is relative to bcc K, grey Sn, black P (measured enthalpies usually start from red P or else from white P, which lies higher) and O₂ molecules.", "Our list of phases has no other structure of this formula, so none was compared.", "The gap in r²SCAN is typically 20 to 30% too narrow, by our tests."], "values": {"formation_energy_eV_per_atom": -2.311, "energy_above_hull_meV_per_atom": 0, "cohesive_energy_eV_per_atom": 4.95, "band_gap_eV": 4.61, "gap_is_direct": false, "least_direct_gap_eV": 4.66, "density_g_per_cm3": 3.2, "volume_Å3_per_atom": 16.04, "magnetic_order": "none", "formation_energy_with_spin_orbit_eV_per_atom": -2.309, "band_gap_with_spin_orbit_eV": 4.58, "least_direct_gap_with_spin_orbit_eV": 4.64, "dimensions_of_bonding": 3, "is_polar": false, "nearest_neighbours_Å": {"P–O": 1.49, "Sn–O": 2.13, "K–O": 2.62}, "neighbours": {"K1": "6 O at 2.62 to 2.99 Å [2 more O at 3.40 to 3.45 Å]", "K2": "8 O at 2.73 to 3.24 Å [1 more O at 3.66 Å]", "Sn": "4 O at 2.13 to 2.39 Å [SnO₄, all to one side, with angles of 83 to 170°]", "P1 and P2": "4 O at 1.49 to 1.64 Å", "O1 and O7": "1 P at 1.52 to 1.53 Å, 1 Sn at 2.34 to 2.39 Å (P–O–Sn 118 to 130°) and 2 K at 2.68 to 2.99 Å", "O2": "1 P at 1.49 Å and 3 K (1 at 2.62, 1 at 2.70 and 1 at 3.20 Å)", "O3": "2 P at 1.63 and 1.64 Å (131° apart) and 1 K at 2.83 Å", "O4": "1 P at 1.55 Å, 1 Sn at 2.14 Å (P–O–Sn 128°) and 2 K at 2.86 and 3.24 Å", "O5": "1 P at 1.50 Å and 3 K (1 at 2.73, 1 at 2.74 and 1 at 3.05 Å)", "O6": "1 P at 1.54 Å, 1 Sn at 2.13 Å (P–O–Sn 119°) and 1 K at 2.78 Å"}, "shortest_distances_of_other_pairs_Å": {"K–P": 3.33, "K–Sn": 3.93}, "lowest_mixture_of_other_formulas": [{"formula": "KSn4(PO4)3", "space_group": "R3c", "share_of_atoms": 0.417, "formation_energy_eV_per_atom": -2.089, "structure_is_from": "the Materials Project"}, {"formula": "K5P3O10", "space_group": "C2/c", "share_of_atoms": 0.375, "formation_energy_eV_per_atom": -2.455, "structure_is_by_analogy": true}, {"formula": "KPO3", "space_group": "P2_1/c", "share_of_atoms": 0.208, "formation_energy_eV_per_atom": -2.45, "structure_is_from": "the Materials Project"}], "energy_above_that_mixture_meV_per_atom": -10}, "structure": {"cell": {"a": 9.826, "b": 6.751, "c": 13.085, "beta": 117.51}, "sites": [["K", "4e", 0.0152, 0.1265, 0.1481], ["K", "4e", 0.4735, 0.6449, 0.6573], ["Sn", "4e", 0.2489, 0.1626, 0.4965], ["P", "4e", 0.1382, 0.6312, 0.1483], ["P", "4e", 0.3483, 0.6369, 0.8546], ["O", "4e", 0.0063, 0.0229, 0.367], ["O", "4e", 0.1134, 0.6902, 0.5746], ["O", "4e", 0.2132, 0.7025, 0.283], ["O", "4e", 0.2567, 0.0158, 0.6443], ["O", "4e", 0.3204, 0.0518, 0.2876], ["O", "4e", 0.3328, 0.6106, 0.966], ["O", "4e", 0.4965, 0.7441, 0.8781]], "relaxed_in": "r²SCAN", "before_relaxation": {"source": "a calculated one from the Materials Project", "space_group": "P2_1/c", "cell": {"a": 10.021, "b": 6.882, "c": 13.37, "beta": 117.65}, "sites": [["K", "4e", 0.0153, 0.129, 0.1469], ["K", "4e", 0.4789, 0.6468, 0.6599], ["Sn", "4e", 0.248, 0.1527, 0.495], ["P", "4e", 0.1377, 0.6326, 0.1494], ["P", "4e", 0.3486, 0.641, 0.8554], ["O", "4e", 0.004, 0.0244, 0.3638], ["O", "4e", 0.1102, 0.6904, 0.576], ["O", "4e", 0.2143, 0.7008, 0.283], ["O", "4e", 0.2545, 0.0122, 0.6439], ["O", "4e", 0.3199, 0.0483, 0.2912], ["O", "4e", 0.3323, 0.6206, 0.9655], ["O", "4e", 0.4957, 0.7456, 0.8784]]}}, "notes_on_the_results": {"notes": ["Through its 4 O, Sn shares corners with 4 P. Through its 4 O, each P shares corners with 2 Sn and 1 P (P–O–P 131°). That count leaves out K.", "The relaxed crystal is itself among the listed phases, one from the Materials Project, and the Materials Project or the COD lists a sample in its space group.", "No moments survive from a start with parallel spins.", "The band gap is indirect, from the zone-boundary point k = (0, 0.5, 0) to Γ. The least direct gap lies at a point near k = (0.25, 0, −0.14). Here k is in the reciprocal axes of the conventional cell."]}, "run_times": {"relaxation_and_ground_state": ["The learned potential PET-MAD, first guess at the structure, which DFT may not use (48 atoms): 16 s on 4 vCPUs (AMD EPYC).", "r²SCAN single point, 2 runs (48 atoms): 17 s (12 k-points, spin-polarised) and 24 s (48 k-points) on 16 vCPUs (AMD EPYC).", "r²SCAN single point (48 atoms, 12 k-points): 26 s on 4 vCPUs (AMD EPYC).", "r²SCAN relaxation (48 atoms, 12 k-points, 8 steps): 23 s on 16 vCPUs (AMD EPYC).", "r²SCAN single point with band energies, 3 runs (48 atoms, 12 k-points): from 17 s (bands at 11 k-points) to 45 s (bands at 59 k-points) on 16 vCPUs (AMD EPYC), summing to 96 s.", "r²SCAN+SOC single point with band energies (48 atoms, 12 k-points, bands at 15 k-points): 47 s on 16 vCPUs (AMD EPYC).", "Together these used 58 vCPU-minutes."]}}